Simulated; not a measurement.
{"formula": "Cu2NiTaO6", "space_group": "P1", "property": "relaxed structure and formation energy", "method": {"name": "r²SCAN+U (U = 3 eV on Cu and 2.4 eV on Ni)", "program": "dft", "known_error": "On oxides, oxysalts and halides of mono- and divalent Cu in our tests, each left out of the fit of its elements' energies, it missed measured formation enthalpies by 0.02 eV per atom on average. Its competing phases and elements may have used any of our builds. Put on one zero, their energies agreed within 0.13 meV per atom in nine of ten, but about one magnetic run in fifty ended in another state."}, "notes": ["A learned potential took the relaxation's first steps, and DFT finished it. No distortion of lower symmetry was looked for, except any that an order of spins or orbitals brings, so the crystal may be unstable against one.", "The values with spin–orbit coupling rest on a further run, with no atom moved and the spins started along c. All the others leave it out.", "The hull is built from a list of measured and predicted phases of these elements, in the same method. Most of those were relaxed by a learned potential and then loosely by DFT, which in a few left the potential's cell as it was.", "The energies of the metals with a U, and of O₂, F₂ and Cl₂, each have a shift that is fitted to measured formation enthalpies.", "A label such as Cu1 counts that element's sites, in the structure's order.", "The formation energy is relative to Cu's fitted energy, Ni's fitted energy, bcc Ta and O₂'s fitted energy.", "Our list of phases has no other structure of this formula, so none was compared.", "In our tests on ten oxides and oxychlorides of divalent Cu, the gap in r²SCAN with a U missed measured ones by 0.4 eV on average, and was from 1.0 too narrow to 0.4 too wide.", "r²SCAN+U can choose the wrong magnetic order, or give one to a crystal that really has none.", "Where Cu is beyond divalent, the gap and the moments can be false: r²SCAN with a U gave both to LaCuO₃, whose films are paramagnetic metals (Wang et al., arXiv:2504.07369, 2025)."], "caution": "Some of these results are doubtful; see the notes after them.", "structure": {"cell": {"a": 5.007, "b": 5.084, "c": 5.405, "alpha": 63.45, "beta": 89.26, "gamma": 61.29}, "sites": [["Cu", "1a", 0, 0, 0], ["Cu", "1a", 0.5117, -0.0131, 0.5101], ["Ni", "1a", 0.793, 0.4103, 0.398], ["Ta", "1a", 0.2972, 0.4037, 0.9065], ["O", "1a", 0.071, 0.5398, 0.1757], ["O", "1a", 0.2277, 0.8639, 0.7151], ["O", "1a", 0.39, 0.9088, 0.206], ["O", "1a", 0.5915, 0.2006, 0.7073], ["O", "1a", 0.7033, 0.1919, 0.206], ["O", "1a", 0.9379, 0.4669, 0.7147]], "relaxed_in": "r²SCAN+U (U = 3 eV on Cu and 2.4 eV on Ni)", "before_relaxation": {"source": "a calculated one from the Alexandria database", "space_group": "P1", "cell": {"a": 5.092, "b": 5.102, "c": 5.479, "alpha": 62.91, "beta": 88.55, "gamma": 61.13}, "sites": [["Cu", "1a", 0, 0, 0], ["Cu", "1a", 0.5003, 0.0032, 0.494], ["Ni", "1a", 0.7924, 0.4119, 0.3979], ["Ta", "1a", 0.2947, 0.4048, 0.8992], ["O", "1a", 0.0751, 0.537, 0.1763], ["O", "1a", 0.2273, 0.8698, 0.7069], ["O", "1a", 0.3953, 0.9106, 0.2133], ["O", "1a", 0.574, 0.2069, 0.6941], ["O", "1a", 0.6932, 0.1976, 0.2029], ["O", "1a", 0.9293, 0.4702, 0.7201]]}}, "values": {"formation_energy_eV_per_atom": -1.599, "energy_above_hull_meV_per_atom": 108, "band_gap_eV": 0.73, "gap_is_direct": false, "least_direct_gap_eV": 0.85, "density_g_per_cm3": 7.36, "volume_Å3_per_atom": 10.43, "magnetic_order": "ferrimagnetic", "kind_of_order_is_decided_in_this_method": false, "net_moment_μB_per_formula_unit": 1.0, "formation_energy_with_spin_orbit_eV_per_atom": -1.598, "band_gap_with_spin_orbit_eV": 0.73, "dimensions_of_bonding": 3, "is_polar": true, "nearest_neighbours_Å": {"Ta–O": 1.9, "Cu–O": 1.93, "Ni–O": 1.99}, "neighbours": {"Cu1": "6 O at 1.93 to 2.09 Å [CuO₆ octahedron, angles 81 to 101°]", "Cu2": "6 O at 1.96 to 2.38 Å [CuO₆ octahedron, uneven bonds, angles 77 to 102°]", "Ni": "6 O at 1.99 to 2.33 Å [NiO₆ octahedron, uneven bonds, angles 75 to 103°]", "Ta": "6 O at 1.90 to 2.10 Å [TaO₆ octahedron, uneven bonds, angles 76 to 103°]", "O1": "2 Cu at 1.93 and 2.38 Å, 1 Ni at 1.99 Å and 1 Ta at 2.00 Å", "O2, O3 and O4": "1 Ta at 1.93 to 2.10 Å, 2 Cu at 1.96 to 2.09 Å and 1 Ni at 2.08 to 2.33 Å", "O5 and O6": "2 Cu at 1.98 to 2.19 Å, 1 Ni at 2.01 to 2.05 Å and 1 Ta at 1.90 to 2.08 Å"}, "shortest_distances_of_other_pairs_Å": {"Cu–Ni": 2.82, "Cu–Ta": 2.83, "Ni–Ta": 3.64, "Cu–Cu": 3.66}, "lowest_mixture_of_other_formulas": [{"formula": "NiTa2O6", "space_group": "P4_2/mnm", "share_of_atoms": 0.45, "formation_energy_eV_per_atom": -2.794, "structure_is_from": "the Materials Project"}, {"formula": "CuO", "space_group": "C2/c", "share_of_atoms": 0.4, "formation_energy_eV_per_atom": -0.813, "structure_is_from": "the Materials Project"}, {"formula": "Ni7O8", "space_group": "Fm-3m", "share_of_atoms": 0.107, "formation_energy_eV_per_atom": -1.166, "structure_is_from": "our own calculations"}, {"formula": "O2", "share_of_atoms": 0.043}], "energy_above_that_mixture_meV_per_atom": 108}, "notes_on_the_results": {"notes": ["Through its 6 O, Cu1 shares a face with 1 Ni, edges with 3 Ta, and corners with 6 Cu (Cu–O–Cu 129 to 138°) and 3 Ni. Through its 6 O, Cu2 shares a face with 1 Ta, edges with 3 Ni, and corners with 6 Cu (Cu–O–Cu 129 to 138°) and 3 Ta. Through its 6 O, Ni shares a face with 1 Cu, edges with 3 Cu, and corners with 3 Cu and 6 Ta. Through its 6 O, Ta shares a face with 1 Cu, edges with 3 Cu, and corners with 3 Cu and 6 Ni.", "The magnetic order is undecided, since the lowest states are too close to rank with confidence.", "The gap depends on the order: in r²SCAN+U and on the same k-points, another state, with opposed spins and no net moment, has a gap that is 0.13 eV wider.", "Occupations of the d shells' natural orbitals, out of 1 for each spin, with U = 3 eV on Cu and 2.4 eV on Ni: Cu1, majority 1.00, 0.99 × 4 and minority 1.00 × 3, 0.59, 0.56; Cu2, majority 1.00, 0.99 × 2, 0.98, 0.97 and minority 1.00 × 3, 0.99, 0.34; Ni, majority 1.00, 0.99 × 3, 0.98 and minority 1.00 × 3, 0.15, 0.12.", "The electrons with a U may settle in several states, and this is the lowest that a search found in this cell.", "The band gap runs from the top of the valence bands at Γ in the minority spin to the bottom of the conduction bands at a point near k = (−0.12, 0.33, 0.5) in the other. The least direct gap within one spin lies at a point near k = (−0.13, 0.29, 0.44). Here k is in the reciprocal axes of the conventional cell."]}, "run_times": {"relaxation_and_ground_state": ["The learned potential PET-OMat, first guess at the structure, which DFT may not use (10 atoms): 7 s on 4 vCPUs (AMD EPYC).", "r²SCAN+U single point, 5 runs (10 atoms): from 13 s (48 k-points, spin-polarised, light settings) to 34 s (100 k-points, spin-polarised) on 4 vCPUs (AMD EPYC), summing to 1.8 min.", "r²SCAN+U single point, 40 runs (spin-polarised): from 12 s (10 atoms, 180 k-points, light settings) to 57 s (20 atoms, 192 k-points) on 16 vCPUs (AMD EPYC), summing to 17 min.", "r²SCAN+U search for the lowest filling of the orbitals, 2 runs (10 atoms, 3×3×3 k-mesh, spin-polarised, light settings): 19 to 74 s each on 4 vCPUs (AMD EPYC).", "r²SCAN+U relaxation, 4 runs (spin-polarised): from 42 s (10 atoms, 180 k-points, 9 steps) to 64 s (10 atoms, 432 k-points, 10 steps) on 16 vCPUs (AMD EPYC), summing to 3.5 min.", "r²SCAN+U single point with band energies, 4 runs (10 atoms, spin-polarised): from 18 s (5×5×5 k-mesh, bands at 21 k-points) to 54 s (384 k-points, bands at 656 k-points) on 16 vCPUs (AMD EPYC), summing to 2.1 min.", "r²SCAN+U+SOC single point with band energies (10 atoms, 5×5×5 k-mesh, bands at 21 k-points): 39 s on 16 vCPUs (AMD EPYC).", "Together these used 6.6 vCPU-hours."]}}